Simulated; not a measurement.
{"formula": "Nb2Rh2InBi", "space_group": "I-42d", "property": "refractive index and optical absorption", "method": {"name": "r²SCAN by independent particles, moved to HSE06's gap, without excitons, local fields, phonons or spin–orbit coupling", "program": "dft", "known_error": "In our tests on 54 crystals with direct gaps over 1.2 eV, it missed the refractive index measured below the gap by 3% on average, while Abbe numbers were about a quarter too high, and absorption near the edge was often only half the measured."}, "notes": ["If p, d or f levels of Bi form a band edge, spin–orbit coupling mixes them, which can brighten a weak or forbidden transition, though not one that parity forbids, and can shrink the spread between polarisations.", "The onsets share the error of HSE06's gap. In our tests on 13 compounds of Ru, Rh or Os without moments, to which it gave under 2.3 eV, HSE06's gap was always wider than the measured one, by 0.35 eV on average.", "The remaining notes are on the crystal's structure and ground state.", "Without spin–orbit coupling, the gap in r²SCAN of a compound of Pb, Bi or Po can be far wider than the real one, as it is in PbTe and Bi₂Te₃."], "caution": "Some of these results are doubtful; see the notes after them.", "values": {"refractive_index_at_long_wavelengths": 4.6, "electronic_permittivity": 21.2, "refractive_index_at_589_nm": 6.63, "refractive_index_at_589_nm_by_polarisation": {"across c": 6.71, "along c": 6.47}, "birefringence_at_long_wavelengths": 0.009, "birefringence_at_589_nm": 0.238, "abbe_number": null, "onset_of_direct_absorption_at_1_per_μm_eV": 1.27, "onset_above_band_gap_eV": 0.31, "onset_of_direct_absorption_at_10_per_μm_eV": 1.78, "direct_absorption_at_589_nm_per_μm": 35, "efficiency_of_an_ideal_solar_cell_0.5_μm_thick_by_direct_absorption_percent": 25.1}, "structure": {"cell": {"a": 6.219, "c": 12.471}, "sites": [["Nb", "8c", 0, 0, 0.2448], ["Rh", "8d", 0.2491, 0.25, 0.125], ["In", "4a", 0, 0, 0], ["Bi", "4b", 0, 0, 0.5]], "relaxed_in": "r²SCAN", "starting_structure": "a calculated one from the Open Quantum Materials Database"}, "ground_state": {"method": "r²SCAN", "program": "dft", "energy_above_hull_meV_per_atom": 13, "magnetic_order": "none"}, "notes_on_the_results": {"notes": ["Every transition is moved up by 0.38 eV, which makes the least direct gap 0.96 eV, as in HSE06. That is also its band gap.", "The transition across r²SCAN's least direct gap, at Γ, is weak: its Kane energy 2|p|²/m is 0.68 eV, as a mean over polarisations (1.0 across c and 0.00 along c). That is summed over the 2 transitions within about 0.03 eV of the lowest. The first transition at that point whose mean Kane energy is 1 eV or more lies 0.94 eV higher.", "Direct absorption that is under 1 per μm, but can still matter in a thick piece, begins at the least direct gap of 0.96 eV.", "Some polarisation reaches 1 per μm at 1.25 eV, and at 1.44 eV all of them do, a spread of 0.19 eV. By axis, it is first reached at 1.25 eV across c and 1.44 eV along c.", "Up to 8 eV, the mean ε₂, smoothed by 0.1 eV, has peaks of 47 at 2.6 eV and 19 at 5.0 eV.", "Light of 589 nm lies above the direct gap, so the index there is the real part of a complex one, which we haven't tested and which can change fast with the wavelength. The mean index doesn't rise from 656 nm to 486, where it is 6.46 and 5.84, so it has no Abbe number.", "Sunlight (AM1.5G) offers 50.2 mA/cm² above the band gap of 0.96 eV, of which a film 500 nm thick on a mirror, with no reflection at its front, absorbs 40.8. With only the radiative loss of a perfect absorber with that gap, a film's efficiency would be 25.1%.", "Spin–orbit coupling, which is left out, narrows the least direct gap by 0.08 eV, and may move the onsets by as much."]}, "run_times": {"this_property": ["HSE06 single point with band energies (12 atoms, 75 k-points, bands at 4 k-points): 60 s on 16 vCPUs (AMD EPYC).", "r²SCAN single point with independent-particle optics (12 atoms, 147 k-points, 175 bands, k·p interpolation between the k-points): 1.8 min on 4 vCPUs (AMD EPYC).", "r²SCAN single point with independent-particle optics (12 atoms, 147 k-points, 1 k-point for the optics, 58 empty bands): 28 s on 4 vCPUs (AMD EPYC).", "Together these used 25 vCPU-minutes."]}}